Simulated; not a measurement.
{"formula": "RbIO4", "space_group": "I4_1/a", "property": "point defect", "of": {"defect": "O vacancy"}, "method": {"name": "HSE06 supercell at one k-point, with the atoms held where r²SCAN left them after a search in PBEsol, and corrected for its size", "program": "VASP 6.6.1, with our DFT code for the band gap and the permittivities, and pydefect 0.10.1 for the correction", "known_error": "Seven anion vacancies' levels were 0.5 eV from measured ones on average."}, "notes": ["Charges from +2 to 0 were calculated, in a supercell of 60 atoms whose images lie 11.4 Å apart. There, at one mean-value k-point, away from Γ, VASP relaxed five defect structures with PBEsol, and then, with r²SCAN, the best at each charge that the defect held. A relaxation stops, often at its first step in the second functional, once it is predicted to gain under 4 meV more in the first or 8 meV in the second, and that gain is counted. One that runs out of steps may have up to 50 meV left. The size correction (after Kumagai and Oba) uses a static permittivity of 4.9 to 5.6 by axis.", "The remaining notes are on the crystal's structure and ground state.", "The gap in r²SCAN is typically 20 to 30% too narrow, by our tests."], "caution": "Some of these results are doubtful; see the notes after them.", "structure": {"origin_choice": 2, "cell": {"a": 5.954, "c": 12.894}, "sites": [["Rb", "4a", 0, 0.25, 0.125], ["I", "4b", 0, 0.25, 0.625], ["O", "16f", 0.1263, 0.0386, 0.7027]], "relaxed_in": "r²SCAN", "starting_structure": "a measured one from the Crystallography Open Database"}, "values": {"host_band_gap_eV": 4.57, "stable_charges": [1, 0], "further_charges_may_be_stable": true, "transition_levels": [{"charges": "+1/0", "above_valence_band_eV": 0.98, "below_conduction_band_eV": 3.58}]}, "ground_state": {"method": "r²SCAN", "program": "our DFT code", "energy_above_hull_meV_per_atom": 93, "magnetic_order": "none"}, "notes_on_the_results": {"notes": ["VASP then ran HSE06 on two of the defect's structures and on the perfect cell, with the atoms held. Those are the states that were stable in r²SCAN or might become so, and the hybrid hasn't tested any other charge. The valence-band top is the perfect cell's highest level, moved by r²SCAN's step from its k-point to the true top, and the gap of 4.6 eV is HSE06's by our DFT code. These values leave out spin–orbit coupling, which hardly changes the ground state's gap.", "As the Fermi level rises through the gap, the defect's charge goes from +1 to 0. (+1/0) lies 0.98 eV above the valence-band top and 3.58 eV below the conduction-band bottom. No negative state was found to be stable in the gap.", "Counting from the valence-band top, the study from r²SCAN's energies, in the same gap, has (+1/0) at 1.21 eV.", "At a charge of +1, with one unpaired electron and 78% of the atoms' spin on three O, its nearest I (at first 1.78 Å away) moves about 0.15 Å outwards. At a charge of 0, its nearest I (at first 1.78 Å away) moves by under 0.05 Å on average.", "At a charge of +1, HSE06 leaves a force of 0.9 eV/Å, net of any in the perfect cell, on an atom, so that state might gain up to some tenths of an eV by relaxing.", "No run was made at a negative charge, since the search stops where PBEsol shows no level of the defect's own for more electrons, so such a state isn't ruled out.", "In the study in r²SCAN, the last hole at a charge of +1 is bound hardly more deeply, if at all, than one that traps itself in the perfect crystal, which gains 1.09 eV with its self-interaction avoided. So it may belong or pass to the host, and that charge may not be stable. HSE06 often makes so wide a gap too narrow, by a few tenths of an eV or, in the widest, by over 2 eV, so levels may lie further from one edge or both than is given, and one just inside the true gap may be missed."]}, "run_times": {"this_property": ["Our DFT code, r²SCAN single point (12 atoms, 36 k-points): 10 s on 4 vCPUs (Intel Xeon).", "Our DFT code, HSE06 single point with band energies (12 atoms, 32 k-points, bands at 1 k-point): 41 s on 16 vCPUs (Intel Xeon).", "Our DFT code, r²SCAN single point with band energies (12 atoms, 75 k-points, bands at 4 k-points): 18 s on 4 vCPUs (Intel Xeon).", "Our DFT code, r²SCAN DFPT Γ-point phonons, permittivity and Born charges with their ground state (12 atoms, 36 k-points, further k-points of its own for the field's response): 31 s on 16 vCPUs (Intel Xeon).", "pydefect, finite-size charge corrections, 7 runs: 2 s each on 4 vCPUs, summing to 14 s.", "Its runs, timed or not, include those on the perfect crystal, and the semilocal search for the defect's structures."]}}